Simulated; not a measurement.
{"formula": "Sr2HfTcO6", "space_group": "Fm-3m", "property": "magnetocrystalline anisotropy and orbital moments", "method": {"name": "r²SCAN with spin–orbit coupling, in the projected form, by second variation", "program": "dft", "known_error": "On insulators with first-row d³ or high-spin d⁵ ions in our tests, it missed the measured anisotropy by up to 0.35 meV per magnetic atom. On eight of those in the DFT code, second variation missed by up to 0.13 meV, which was half of that crystal's measured value, and gave the wrong sign for one with a tiny anisotropy. r²SCAN has no unique form for spins that can tilt. On 60 random magnets with small cells, in the DFT code but with older PAW data and coarser k-meshes, the spin–orbit part in its multicollinear form, which we trust less, differed from the projected form's by a median of 21%, and had the other sign for 6. In the projected form, second variation came within 10% of self-consistent runs for 56 of the 58 of those that had both."}, "notes": ["These values belong to the calculated collinear order, which may well not be the real one, and another order would have others.", "With so heavy an element, second variation can be a third off a self-consistent result.", "With 4d and 5d ions we have set three insulators against measurements, whose sizes are uncertain by a factor of two or three. For SrRu₂O₆ and NaOsO₃ r²SCAN gave the measured easy axis, but a smaller size, by up to about five times, or fifteen with canting left out. For (NH₄)₂ReF₆, with rubidium standing in for its ammonium, it gave about twice the size that a powder's susceptibility suggests, and the other sign.", "The anisotropy is for 0 K, and includes the dipolar energy. We haven't tested the orbital moments against measurements.", "The remaining notes are on the crystal's structure and ground state.", "r²SCAN can choose the wrong magnetic order, or give one to a crystal that really has none."], "caution": "Some of these results are doubtful; see the notes after them.", "structure": {"cell": {"a": 8.082}, "sites": [["Sr", "8c", 0.25, 0.25, 0.25], ["Hf", "4a", 0, 0, 0], ["Tc", "4b", 0.5, 0.5, 0.5], ["O", "24e", 0.2536, 0, 0]], "relaxed_in": "r²SCAN", "starting_structure": "a calculated one from the Alexandria database"}, "values": {"anisotropy_constant_MJ_per_m3": 0.14, "anisotropy_energy_meV_per_magnetic_atom": 0.12, "easy_axis": "c", "direction_is_clear_of_the_known_error": false, "orbital_moments_μB": {"spins along c": {"Tc": -0.046, "O": 0.003}, "spins along a": {"Tc": -0.045, "O": 0.002}}}, "ground_state": {"method": "r²SCAN", "program": "dft", "energy_above_hull_meV_per_atom": 20, "magnetic_order": "antiferromagnetic"}, "notes_on_the_results": {"notes": ["In the calculated order, spins are opposed in 2/3 of the Tc–Tc pairs at 5.71 Å and in none at 8.08 Å. The real crystal's pattern can be another.", "Spin–orbit coupling is added to the collinear state by second variation. In r²SCAN the spin moments within atomic spheres are Tc ±1.63, O ±0.06 μB. Without spin–orbit coupling, and on a rough k-mesh, the gap is about 1.0 eV.", "The easy axis comes out as c. Spins at right angles to it, along a, cost 0.115 meV per magnetic atom more, so K = 0.140 MJ/m³. In our tests on insulators semilocal functionals have missed by as much as this K, so which direction is easiest is in some doubt. The order has less symmetry than the crystal, and this is for the domain whose spins are reversed by the shortest step along [011] and kept by that along [110].", "In meV per magnetic atom, the energy along a less that along c is made of +0.127 from spin–orbit coupling in second variation and −0.012 from the dipolar fields between the atoms (without a sample's shape). Half the change in each element's spin–orbit energy is Sr −0.002, Hf −0.001, Tc +0.135, O +0.000. That splits what two elements cause together equally between them, and would add up to the first part if second order were exact.", "Orbital moments are means over a site's atoms, projected on orthogonalised (Löwdin) atomic orbitals, in second variation, and positive where parallel to the atom's spin.", "The dipolar part is summed over the spin density of the run without spin–orbit coupling. It leaves out each atom's field on itself, taking an atom to be all the points that lie nearest to it.", "In its projected form, r²SCAN sees the spin density only along the direction that is being tested, so a tilt of the spins away from that direction has no exchange field.", "The finest k-mesh has 512 points, with a smearing of 0.05 eV. The directions are compared by their free energies at that smearing. The PAW data and the cutoff, of 594 eV, are the defaults of the DFT code.", "The remaining notes are on the crystal's structure and ground state.", "Without a U, the gap in r²SCAN of a compound with moments on an open d shell can be several times too narrow."]}, "run_times": {"this_property": ["r²SCAN single point (20 atoms, 64 k-points, spin-polarised): 40 s on 4 vCPUs (Intel Xeon).", "NumPy and SciPy, dipolar sum over the spin density: 14 s on 4 vCPUs (Intel Xeon).", "r²SCAN single point with force-theorem magnetic anisotropy, continued from the converged state, 2 runs (20 atoms, 64 k-points, spin-polarised): 97 s and 4.0 min (512-point k-mesh for the non-self-consistent bands) on 4 vCPUs (Intel Xeon).", "Together these used 26 vCPU-minutes."]}}